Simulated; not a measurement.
{"formula": "Mo2SeS3", "space_group": "P3m1", "property": "point defect", "of": {"defect": "N on Se's site"}, "method": {"name": "HSE06 supercell at one k-point, with the atoms held where r²SCAN+rVV10 left them after a search in PBEsol, and corrected for its size", "program": "VASP 6.6.1, with our DFT code for the band gap and the permittivities, and pydefect 0.10.1 for the correction", "known_error": "Only two deep acceptors' levels were checked, which were 0.06 and 0.13 eV deeper than measured."}, "notes": ["Charges from +1 to −1 were calculated, in a supercell of 54 atoms whose images lie 9.6 Å apart. There, at one mean-value k-point, away from Γ, VASP relaxed six defect structures with PBEsol, and then, with r²SCAN+rVV10, the best at each charge that the defect held. A relaxation stops, often at its first step in the second functional, once it is predicted to gain under 4 meV more in the first or 8 meV in the second, and that gain is counted. One that runs out of steps may have up to 50 meV left. The size correction (after Kumagai and Oba) uses a static permittivity of 6.1 to 15.4 by axis.", "Only the nearest neighbours are listed, so longer bonds may be left out."], "caution": "Some of these results are doubtful; see the notes after them.", "values": {"host_band_gap_eV": 1.17, "stable_charges": [0, -1], "transition_levels": [{"charges": "0/-1", "above_valence_band_eV": null, "below_conduction_band_eV": null}]}, "structure": {"cell": {"a": 3.205, "c": 12.595}, "sites": [["Mo", "1a", 0, 0, 0], ["Mo", "1b", "1/3", "2/3", 0.4899], ["Se", "1a", 0, 0, 0.6252], ["S", "1a", 0, 0, 0.3682], ["S", "1b", "1/3", "2/3", 0.1228], ["S", "1b", "1/3", "2/3", 0.8773]], "relaxed_in": "r²SCAN+rVV10", "starting_structure": "a calculated one from the Materials Project"}, "ground_state": {"method": "r²SCAN+rVV10", "program": "our DFT code", "energy_above_hull_meV_per_atom": 7, "magnetic_order": "none"}, "notes_on_the_results": {"notes": ["VASP then ran HSE06 on two of the defect's structures and on the perfect cell, with the atoms held. Those are the states that were stable in r²SCAN or might become so, and the hybrid hasn't tested any other charge. The valence-band top is the perfect cell's highest level, moved by r²SCAN's step from its k-point to the true top, and the gap of 1.2 eV is HSE06's by our DFT code.", "A carrier is widely spread in the hybrid. In so small a cell its exchange with itself and the size correction then make its level too deep, so that isn't settled. In our tests such acceptors came out 0.15 to 0.35 eV deeper than measured.", "As the Fermi level rises through the gap, the defect's charge goes from 0 to −1. (0/−1) isn't settled, and came out 0.60 eV above the valence-band top and 0.57 eV below the conduction-band bottom. No positive state was found to be stable in the gap.", "Counting from the valence-band top, the study from r²SCAN+rVV10's energies, in the same gap, has (0/−1) at 0.29 eV.", "At a charge of −1, it has 3 Mo at 2.01 Å, where Se had 3 Mo at 2.52 Å, and lies 0.7 Å off the site. At a charge of 0, with one unpaired electron and 64% of the atoms' spin on two Mo and one N, it has 3 Mo at 2.00 Å, where Se had 3 Mo at 2.52 Å, and lies 0.7 Å off the site.", "At a charge of 0 a carrier has a wide orbital, which in so small a cell gains up to 0.13 eV too much by exchange with itself, so it may be bound that much less.", "The remaining notes are on the crystal's structure and ground state.", "An estimate puts this formula's other structure higher. It rests on a stored DFT result in our DFT code's r²SCAN, shifted by a fit to the scale of our DFT code's r²SCAN+rVV10. Only the shift depends on a structure that a learned potential relaxed.", "At its size, the gap in r²SCAN+rVV10 is typically 20 to 40% too narrow, by our tests, and can be under half the real one."]}, "run_times": {"this_property": ["Our DFT code, r²SCAN single point, 2 runs (6 atoms): 5 s (98 k-points) and 9 s (432 k-points) on 4 vCPUs (Intel Xeon).", "Our DFT code, r²SCAN single point with band energies, 3 runs (6 atoms, 225 k-points): from 6 s (bands at 4 k-points) to 17 s (bands at 179 k-points) on 4 vCPUs, summing to 31 s.", "Our DFT code, HSE06 single point with band energies (6 atoms, 225 k-points, bands at 2 k-points): 55 s on 16 vCPUs (AMD EPYC).", "Our DFT code, HSE06 single point (6 atoms, 225 k-points): 40 s on 16 vCPUs (AMD EPYC).", "Our DFT code, r²SCAN DFPT Γ-point phonons, permittivity and Born charges with their ground state (6 atoms, 225 k-points, 225-point k-mesh for the density and further k-points of its own for the field's response): 19 s on 16 vCPUs (AMD EPYC).", "pydefect, finite-size charge corrections, 10 runs: 2 to 3 s each on 4 vCPUs (AMD EPYC), summing to 21 s.", "Its runs, timed or not, include those on the perfect crystal, and the semilocal search for the defect's structures."]}}